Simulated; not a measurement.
{"formula": "SiC", "space_group": "F-43m", "property": "a dopant's or impurity's charge states, levels and formation energy", "of": {"defect": "Cr on C's site"}, "series": ["Guests on C's site in SiC (F-43m)", "Cr on C's site in different crystals"], "results": {"r²SCAN": {"method": {"name": "r²SCAN supercell at one k-point, searched from several starting structures in PBEsol, corrected for its size, and set against HSE06's band edges, with the energies of the states that are stable or nearly so from a larger supercell of 144 atoms", "program": "VASP 6.6.1 for the supercells and the alignment of the band edges, and our DFT code for the host's permittivities, gap in HSE06 and competing phases, with our own scripts for the search, the relaxations and the size correction", "known_error": "As it's run here, against 45 measured levels of 3d metals on a site (19 in Si or Ge), this method was 0.21 eV off on average, or 17% of the gap (101% at worst), and mostly too high, where guessing mid-gap is 24% off. Any that it didn't find in the gap (8) count as at its edge. That missed our pass mark, since it often mistook the change from one guest to another. As it's run here, 30 levels of 3d metals were 0.19 eV from measured ones on average, or 22% of their mean depth, and mostly too high. Any that it didn't find in the gap (1) count as at its edge. The tests of the method as it's run here weren't blind: the calculation, and our rules for which values count, were refined after results on those cases had been seen, though nothing was fitted to them. With earlier builds and no larger supercell, a blind test passed our mark on 28 levels of Ti to Cu, nearly all in tetrahedral semiconductors, whose depths were 0.18 eV from measured ones on average (21% of the mean depth), though both in gaps of over 3.5 eV were 0.8 eV too high. Formation energies were checked only for 8 interstitial 3d metals in Si, and were 0.43 eV (16%) from measured ones on average, and mostly too low.", "formation_energies": "They are VASP's, all lowered by 0.05 eV, which is our DFT code's difference from it on single points at a charge of +1, each with its own elements. That is because VASP's PAW files here are lighter."}, "values": {"host_band_gap_in_HSE06_eV": 2.23, "stable_charges": [3, 2, 1, 0], "transition_levels": [{"charges": "+3/+2", "above_valence_band_eV": 0.31, "below_conduction_band_eV": 1.91}, {"charges": "+2/+1", "above_valence_band_eV": 0.76, "below_conduction_band_eV": 1.47}, {"charges": "+1/0", "above_valence_band_eV": 2.14, "below_conduction_band_eV": 0.09}], "formation_energy_with_fermi_level_at_valence_band_top_eV": {"+4": 3.56, "+3": 3.43, "+2": 3.74, "+1": 4.5, "0": 6.64, "-1": 9.41}, "formation_energy_with_fermi_level_in_mid_gap_eV": 5.62, "growth_for_these_energies": {"favours_the_defect": "most", "chemical_potentials_from_elements_at_0_K_eV": {"Cr": -0.15, "C": -0.27}, "in_equilibrium_with": ["solid Cr₅Si₃ (structure by analogy)", "solid CrSi₂ from the Materials Project"]}, "unpaired_electrons": {"+3": 1, "+2": 2, "+1": 3, "0": 2}}, "bader_charges": {"method": "Bader's partition of r²SCAN's density in our DFT code, on VASP's structures and spins, in units of e. They are usually much smaller than formal charges.", "by_the_cell's_charge": {"+3": {"guest": 0.63, "atom_that_it_replaces": -2.89, "nearest_neighbours": [{"element": "Si", "count": 3, "mean_charge": 2.2, "in_the_perfect_crystal": 2.89}, {"element": "C", "count": 3, "mean_charge": -2.59, "in_the_perfect_crystal": -2.89}]}, "+2": {"guest": 0.54, "atom_that_it_replaces": -2.89, "nearest_neighbours": [{"element": "Si", "count": 3, "mean_charge": 2.16, "in_the_perfect_crystal": 2.89}, {"element": "C", "count": 3, "mean_charge": -2.71, "in_the_perfect_crystal": -2.89}]}, "+1": {"guest": 0.34, "atom_that_it_replaces": -2.89, "nearest_neighbours": [{"element": "Si", "count": 6, "mean_charge": 2.51, "in_the_perfect_crystal": 2.89}, {"element": "C", "count": 3, "mean_charge": -2.79, "in_the_perfect_crystal": -2.89}]}, "0": {"guest": 0.02, "atom_that_it_replaces": -2.89, "nearest_neighbours": [{"element": "Si", "count": 3, "mean_charge": 2.22, "in_the_perfect_crystal": 2.89}, {"element": "C", "count": 3, "mean_charge": -2.86, "in_the_perfect_crystal": -2.89}]}}}, "second_code": {"method": "Our DFT code repeated the stable states in r²SCAN as single points on VASP's structures and spins, with its own PAW files and its own energies of the elements. It then searched each for a lower electronic state, with the spin free and the atoms held. The structures, the band edges, any change in a larger supercell and any hydrogen-like estimate are taken from the first calculation, so those aren't checked.", "levels_above_valence_band": {"(+3/+2)": {"VASP_eV": 0.31, "dft_eV": 0.33, "difference_as_percent_of_the_gap": 0.8}, "(+2/+1)": {"VASP_eV": 0.76, "dft_eV": 0.78, "difference_as_percent_of_the_gap": 0.7}, "(+1/0)": {"VASP_eV": 2.14, "dft_eV": 2.14, "difference_as_percent_of_the_gap": 0.3}}, "formation_energy_from_the_elements_in_mid_gap": {"VASP_eV": 5.79, "dft_eV": 5.73, "difference_as_percent": -0.9}, "search_by_charge": {"+3": "It found no state more than 0.05 eV lower.", "+2": "It found no state more than 0.05 eV lower.", "+1": "It found no state more than 0.05 eV lower.", "0": "It found no state more than 0.05 eV lower."}}}, "HSE06": {"method": {"name": "HSE06 supercell at one k-point, with the atoms relaxed from where r²SCAN left them after a search in PBEsol, and also from where the other hybrid did, and corrected for its size, with r²SCAN's changes of energy in a larger supercell of 144 atoms", "program": "Our DFT code, after the semilocal runs in VASP 6.6.1, with our own scripts for the search, the relaxations and the size correction", "known_error": "As it's run here, against 45 measured levels of 3d metals on a site (19 in Si or Ge), this method was 0.18 eV off on average, or 16% of the gap (101% at worst), where guessing mid-gap is 24% off. Any that it didn't find in the gap (7) count as at its edge. That missed our pass mark, since it often mistook the change from one guest to another. As it's run here, 30 levels of 3d metals were 0.18 eV from measured ones on average, or 21% of their mean depth. Any that it didn't find in the gap (5) count as at its edge. The tests of the method as it's run here weren't blind: the calculation, and our rules for which values count, were refined after results on those cases had been seen, though nothing was fitted to them."}, "values": {"host_band_gap_eV": 2.23, "stable_charges": [3, 2, 1, 0], "transition_levels": [{"charges": "+3/+2", "above_valence_band_eV": 0.26, "below_conduction_band_eV": 1.96}, {"charges": "+2/+1", "above_valence_band_eV": 0.63, "below_conduction_band_eV": 1.6}, {"charges": "+1/0", "above_valence_band_eV": 2.18, "below_conduction_band_eV": 0.04}]}}, "DD-RSH-CAM": {"method": {"name": "DD-RSH-CAM supercell at one k-point, with the atoms relaxed from where r²SCAN left them after a search in PBEsol, and also from where the other hybrid did, and corrected for its size, with r²SCAN's changes of energy in a larger supercell of 144 atoms", "program": "Our DFT code, after the semilocal runs in VASP 6.6.1, with our own scripts for the search, the relaxations and the size correction", "known_error": "As it's run here, against 42 measured levels of 3d metals on a site (19 in Si or Ge), this method was 0.23 eV off on average, or 19% of the gap (89% at worst), where guessing mid-gap is 24% off. Any that it didn't find in the gap (7) count as at its edge. That missed our pass mark, since it often mistook the change from one guest to another. It gave no value for 3 more. As it's run here, 27 levels of 3d metals were 0.44 eV from measured ones on average, or 51% of their mean depth. We count that as a miss. Any that it didn't find in the gap (7) count as at its edge. It gave no value for 3 more, which may be the harder ones. The tests of the method as it's run here weren't blind: the calculation, and our rules for which values count, were refined after results on those cases had been seen, though nothing was fitted to them."}, "values": {"host_band_gap_eV": 2.44, "stable_charges": [3, 2, 1, 0], "further_charges_may_be_stable": true, "transition_levels": [{"charges": "+3/+2", "above_valence_band_eV": 0.7, "below_conduction_band_eV": 1.75}, {"charges": "+2/+1", "above_valence_band_eV": 0.97, "below_conduction_band_eV": 1.47}, {"charges": "+1/0", "above_valence_band_eV": null, "below_conduction_band_eV": null}], "capture_of_a_carrier": {"charge_before": 2, "captures": "electron", "zero_phonon_line_eV": 1.47, "relaxation_energy_eV": 0.38, "mean_phonon_energy_meV": 71, "huang_rhys_factor": 5.3, "classical_barrier_to_nonradiative_capture_eV": 0.79, "emission_peak_if_radiative_eV": 1.1, "emission_width_at_300_K_eV": 0.41}}}}, "formation_energy_from_the_elements_in_mid_gap": {"about": "The guest comes from its element at 0 K, and any atom that it replaces returns to its own, so no compound limits their chemical potentials. The Fermi level is in the middle of HSE06's gap, and each method has its own lowest charge there. The elements have r²SCAN's structures and magnetic orders in each method, but for weak moments and moves worth under 0.05 eV, and any change that r²SCAN found in a larger supercell is added in each. Unless it's noted otherwise, the r²SCAN and rev-vdW-DF2 values are VASP's, shifted by our DFT code's difference from it on single points in r²SCAN. The HSE06 value comes from the same code and supercells as its levels, with no dispersion forces. The rev-vdW-DF2 value comes from single points in VASP on r²SCAN's structures and spins, at each charge within 0.5 eV of the lowest in r²SCAN. HSE06's and rev-vdW-DF2's formation energies haven't been checked against measurements. HSE06's value rests on elemental Cr, and a hybrid is poorly suited to a magnetic metal.", "r²SCAN": {"program": "VASP, shifted towards our DFT code", "charge": 1, "energy_eV": 5.73}, "HSE06": {"program": "our DFT code", "charge": 1, "energy_eV": 5.79, "by_charge_with_fermi_level_at_valence_band_top_eV": {"+3": 3.79, "+2": 4.05, "+1": 4.68, "0": 6.86}}, "rev-vdW-DF2": {"program": "VASP, shifted towards our DFT code", "charge": 1, "energy_eV": 5.51}, "agreement": {"on_the_sign": "they agree", "spread_eV": 0.28, "spread_as_percent_of_the_mean_size": 5}}, "explaining_quantities": {"about": "These are for the first supercell, and the charges that came out stable, except those whose energy is only an estimate. Each functional relaxes from the last one's structure, and stops once it's predicted to gain under 8 meV more (16 in r²SCAN, after its first step), so distances may be a few hundredths of an Å off its own minimum, or still the last one's. One k-point can split bonds that should be equal, by as much as 6% for a soft centre in a narrow gap, and so a splitting of that size doesn't show a real distortion. A guest's move off its site may be false too. Orbitals are Kohn–Sham ones at the supercell's one k-point, which misses the band edges, and count from that functional's own valence-band top with no correction for the cell's charge, so they aren't transition levels. The nearest atoms needn't all be bonded.", "host_band_edges_on_r²SCAN's_structure_with_the_mean_potentials_aligned": {"r²SCAN": {"valence_band_top_eV": 0.0, "conduction_band_bottom_eV": 1.72}, "HSE06": {"valence_band_top_eV": -0.49, "conduction_band_bottom_eV": 1.74}}, "host_static_permittivity_in_r²SCAN_principal_values": [9.9, 9.9, 9.9], "r²SCAN": {"moments_and_shares": "within VASP's atomic spheres", "nearest_atoms_of_the_replaced_atom_Å": {"Si": [1.89, 1.89, 1.89, 1.89]}, "by_charge": {"+3": {"nearest_atoms_Å": {"C": [1.94, 1.95, 1.95], "Si": [2.25, 2.26, 2.26]}, "guest_off_its_site_Å": 1.71, "largest_move_of_a_host_atom_Å": 0.18, "the_cell's_moment_μB": 1, "moment_on_the_guest_μB": 0.81, "highest_filled_orbital": {"eV": 0.48, "percent_on_the_guest": 64}, "lowest_empty_orbital": {"eV": 0.8, "percent_on_the_guest": 63}}, "+2": {"nearest_atoms_Å": {"C": [2.0, 2.04, 2.05], "Si": [2.23, 2.23, 2.23, 2.47, 2.48]}, "guest_off_its_site_Å": 1.57, "largest_move_of_a_host_atom_Å": 0.25, "the_cell's_moment_μB": 2, "moment_on_the_guest_μB": 1.47, "highest_filled_orbital": {"eV": 0.56, "percent_on_the_guest": 70}, "lowest_empty_orbital": {"eV": 1.1, "percent_on_the_guest": 67}}, "+1": {"nearest_atoms_Å": {"C": [2.13, 2.13, 2.13], "Si": [2.18, 2.18, 2.18, 2.56, 2.57, 2.58]}, "guest_off_its_site_Å": 1.38, "largest_move_of_a_host_atom_Å": 0.26, "the_cell's_moment_μB": 3, "moment_on_the_guest_μB": 2.03, "highest_filled_orbital": {"eV": 0.66, "percent_on_the_guest": 66}, "lowest_empty_orbital": {"eV": 2.11, "percent_on_the_guest": 36}}, "0": {"nearest_atoms_Å": {"Si": [2.14, 2.15, 2.15, 2.68, 2.68], "C": [2.24, 2.24, 2.24]}, "guest_off_its_site_Å": 1.16, "largest_move_of_a_host_atom_Å": 0.3, "the_cell's_moment_μB": 2, "moment_on_the_guest_μB": 1.56, "highest_filled_orbital": {"eV": 1.48, "percent_on_the_guest": 52}, "lowest_empty_orbital": {"eV": 2.27, "percent_on_the_guest": 40}}}}, "HSE06": {"moments_and_shares": "Hirshfeld's and Voronoi's, in our DFT code", "nearest_atoms_of_the_replaced_atom_Å": {"Si": [1.89, 1.89, 1.89, 1.89]}, "by_charge": {"+3": {"nearest_atoms_Å": {"C": [2.11, 2.12, 2.12], "Si": [2.3, 2.3, 2.3, 2.57, 2.58, 2.58]}, "guest_off_its_site_Å": 1.39, "largest_move_of_a_host_atom_Å": 0.39, "the_cell's_moment_μB": 5, "moment_on_the_guest_μB": 3.5, "highest_filled_orbital": {"eV": -0.16, "percent_on_the_guest": 25}, "lowest_empty_orbital": {"eV": 1.61, "percent_on_the_guest": 25}}, "+2": {"nearest_atoms_Å": {"C": [2.02, 2.05, 2.06], "Si": [2.23, 2.23, 2.24, 2.49, 2.5]}, "guest_off_its_site_Å": 1.51, "largest_move_of_a_host_atom_Å": 0.29, "the_cell's_moment_μB": 2, "moment_on_the_guest_μB": 1.7, "highest_filled_orbital": {"eV": 0.23, "percent_on_the_guest": 31}, "lowest_empty_orbital": {"eV": 1.94, "percent_on_the_guest": 44}}, "+1": {"nearest_atoms_Å": {"C": [2.13, 2.13, 2.13], "Si": [2.19, 2.2, 2.2, 2.56, 2.57, 2.58]}, "guest_off_its_site_Å": 1.36, "largest_move_of_a_host_atom_Å": 0.28, "the_cell's_moment_μB": 3, "moment_on_the_guest_μB": 2.4, "highest_filled_orbital": {"eV": 0.58, "percent_on_the_guest": 29}, "lowest_empty_orbital": {"eV": 2.75, "percent_on_the_guest": 10}}, "0": {"nearest_atoms_Å": {"Si": [2.16, 2.17, 2.17, 2.68, 2.68, 2.69], "C": [2.23, 2.24, 2.24]}, "guest_off_its_site_Å": 1.16, "largest_move_of_a_host_atom_Å": 0.32, "the_cell's_moment_μB": 2, "moment_on_the_guest_μB": 2.0, "highest_filled_orbital": {"eV": 1.72, "percent_on_the_guest": 29}, "lowest_empty_orbital": {"eV": 2.88, "percent_on_the_guest": 10}}}}, "DD-RSH-CAM": {"moments_and_shares": "Hirshfeld's and Voronoi's, in our DFT code", "nearest_atoms_of_the_replaced_atom_Å": {"Si": [1.89, 1.89, 1.89, 1.89]}, "by_charge": {"+3": {"nearest_atoms_Å": {"C": [2.14, 2.14, 2.14], "Si": [2.29, 2.29, 2.29, 2.61, 2.61, 2.62]}, "guest_off_its_site_Å": 1.34, "largest_move_of_a_host_atom_Å": 0.4, "the_cell's_moment_μB": 5, "moment_on_the_guest_μB": 3.67, "highest_filled_orbital": {"eV": -0.2, "percent_on_the_guest": 8}, "lowest_empty_orbital": {"eV": 2.06, "percent_on_the_guest": 18}}, "+2": {"nearest_atoms_Å": {"C": [2.1, 2.12, 2.15], "Si": [2.22, 2.23, 2.29, 2.57, 2.58, 2.59]}, "guest_off_its_site_Å": 1.38, "largest_move_of_a_host_atom_Å": 0.36, "the_cell's_moment_μB": 4, "moment_on_the_guest_μB": 3.21, "highest_filled_orbital": {"eV": 0.75, "percent_on_the_guest": 24}, "lowest_empty_orbital": {"eV": 2.21, "percent_on_the_guest": 21}}, "+1": {"nearest_atoms_Å": {"C": [2.12, 2.13, 2.13], "Si": [2.21, 2.21, 2.21, 2.56, 2.57, 2.58]}, "guest_off_its_site_Å": 1.37, "largest_move_of_a_host_atom_Å": 0.29, "the_cell's_moment_μB": 3, "moment_on_the_guest_μB": 2.81, "highest_filled_orbital": {"eV": 0.85, "percent_on_the_guest": 23}, "lowest_empty_orbital": {"eV": 3.04, "percent_on_the_guest": 6}}}}}, "structure": {"host": {"relaxed_in": "r²SCAN", "relaxed_by": "our DFT code", "cell": {"a": 4.357}, "sites": [["Si", "4a", 0, 0, 0], ["C", "4c", 0.25, 0.25, 0.25]], "starting_structure": "a measured one from the Crystallography Open Database"}, "defect_in_r²SCAN": {"supercell_vectors_Å": [[0.0, -4.357, 8.713], [8.713, 0.0, 4.357], [-4.357, 8.713, 0.0]], "the_16_nearest_atoms_from_the_guest_by_charge_Å": {"+3": [["C", -0.98, 1.19, 1.18], ["C", 1.19, 1.18, -0.99], ["C", 1.19, -0.99, 1.19], ["Si", -2.25, 0.13, 0.12], ["Si", 0.12, -2.25, 0.13], ["Si", 0.12, 0.12, -2.25], ["Si", 0.12, 0.12, 2.43], ["Si", 2.43, 0.12, 0.11], ["Si", 0.12, 2.44, 0.11], ["C", 1.21, -3.2, -1.01], ["C", -1.01, -3.2, 1.21], ["C", -3.21, -1.0, 1.21], ["C", -3.2, 1.21, -1.0], ["C", 1.21, -1.01, -3.21], ["C", -1.01, 1.21, -3.21], ["C", -1.0, -0.98, 3.38]], "+2": [["C", 1.27, -0.91, 1.25], ["C", -0.91, 1.32, 1.25], ["C", 1.27, 1.31, -0.92], ["Si", -2.2, 0.27, 0.2], ["Si", 0.21, 0.26, -2.2], ["Si", 0.22, -2.21, 0.22], ["Si", 0.16, 0.24, 2.45], ["Si", 2.46, 0.23, 0.15], ["Si", 0.19, 2.49, 0.17], ["C", -0.94, -3.12, 1.29], ["C", -3.14, -0.89, 1.28], ["Si", -2.04, -2.0, -2.05], ["C", 1.3, -3.12, -0.95], ["C", 1.29, -0.89, -3.14], ["C", -3.15, 1.34, -0.94], ["C", -0.94, 1.33, -3.16]], "+1": [["C", 1.39, -0.81, 1.39], ["C", -0.8, 1.41, 1.38], ["C", 1.39, 1.39, -0.81], ["Si", 0.36, -2.12, 0.36], ["Si", -2.12, 0.37, 0.35], ["Si", 0.35, 0.36, -2.12], ["Si", 0.29, 0.3, 2.52], ["Si", 2.53, 0.29, 0.28], ["Si", 0.3, 2.54, 0.28], ["Si", -1.84, -1.83, -1.84], ["C", -0.82, -3.04, 1.43], ["C", 1.43, -0.81, -3.04], ["C", 1.43, -3.05, -0.81], ["C", -3.05, -0.8, 1.43], ["C", -0.81, 1.43, -3.05], ["C", -3.05, 1.44, -0.81]], "0": [["Si", -2.02, -0.49, -0.52], ["Si", 0.52, -0.5, 2.03], ["Si", 0.51, 2.03, -0.52], ["C", -0.69, -1.5, -1.5], ["C", 1.51, -1.5, 0.69], ["C", 1.5, 0.69, -1.52], ["Si", 0.41, -2.62, -0.41], ["Si", 2.62, -0.4, -0.42], ["Si", 0.41, -0.41, -2.63], ["Si", -1.62, 1.63, 1.62], ["C", -2.92, -1.56, 0.69], ["C", -0.68, -1.56, 2.93], ["C", 1.58, 0.7, 2.93], ["C", 1.56, 2.94, 0.68], ["C", -2.94, 0.7, -1.57], ["C", -0.69, 2.94, -1.58]]}}}, "notes": {"on all the methods": ["Charges from +4 to −2 were calculated, in a supercell of 72 atoms whose images lie 9.7 Å apart. There, at one mean-value k-point, away from Γ, VASP relaxed 100 defect structures with PBEsol, and then, with r²SCAN, the best at each charge that the defect held. A relaxation stops, often at its first step in the second functional, once it is predicted to gain under 4 meV more in the first or 8 meV in the second (16 after its first step), and that gain is counted. One that runs out of steps may have up to 50 meV left. The size correction (after Kumagai and Oba) uses a static permittivity of 9.9. Of the structures in PBEsol, 52 began from random distortions, at charges of +4, +3, +2, +1 and 0. Where PBEsol left other forms near the best there, the lowest few were relaxed in r²SCAN too. Last, seven in PBEsol began from the best structure of a nearby charge. That stage found no clearly lower state that is counted.", "Only the nearest neighbours are listed, so longer bonds may be left out.", "Every value leaves out spin–orbit coupling, which in r²SCAN hardly changes the host's gap.", "The host was relaxed with its symmetry kept. On a coarser k-mesh that both codes took, VASP's gap with the supercell's PAW files differs from our DFT code's in HSE06 by +0.004 eV (+0.2%), and in DD-RSH-CAM by +0.025 eV (+1.0%).", "DD-RSH-CAM's share of exact exchange comes from the electronic permittivity in r²SCAN, and wasn't made self-consistent. Fitted to the screening in the random-phase approximation on r²SCAN's bands, its inverse range is 1.45 Å⁻¹.", "The search can still miss a lower structure. In 91 settled defects of a random sample, twelve further random starting structures at each charge that they held lowered the least energy at some Fermi level by over 0.1 eV in 11, in r²SCAN's first supercell. The median of those falls was 0.4 eV (17% of the gap), and the largest 1.9 eV. Counting unstable charges too, 27 of 424 states fell by over 0.1 eV. This record's values include no such further random structures.", "To scale any error here, 0.1 eV is 4.5% of this crystal's gap in HSE06. The tests and other runs of ours that the methods' notes cite mostly used earlier builds of the programs."], "on r²SCAN": ["Aligned by the mean electrostatic potential, HSE06's valence-band top lies 0.49 eV below r²SCAN's, and its conduction-band bottom 0.01 eV above r²SCAN's, whose gap is 1.72 eV with the supercell's settings. Unless it is said below, a deep level stays put while those edges move, so its depth changes by that edge's shift.", "With r²SCAN, VASP also relaxed the states that are stable or nearly so in a larger supercell, of 144 atoms whose images lie 12.7 Å apart, and corrected them likewise. That changed their energies by −0.06 eV at +4, −0.14 eV at +3, −0.02 eV at +2, −0.04 eV at +1 and +0.03 eV at 0. The results include those changes, while the structures and the relaxation that follows a capture are the first cell's. Any other charge takes the change of the nearest one that was repeated. Counting from the valence-band top, the first cell alone gave (+3/+2) at 0.19 eV; (+2/+1) at 0.78 eV; (+1/0) at 2.07 eV. A still larger cell might move (+3/+2) by up to as much again, either way.", "At a charge of +2, with two unpaired electrons and 88% of the atoms' spin on one Cr, it has 3 C at 2.00 to 2.05 Å and 3 Si at 2.23 Å, where C had 4 Si at 1.89 Å (of which 1 Si is now 3.51 Å away), and lies 1.6 Å off the site. At a charge of +1, with three unpaired electrons and 86% of the atoms' spin on one Cr, it has 3 C at 2.13 Å and 6 Si at 2.18 to 2.58 Å, where C had 4 Si at 1.89 Å (of which 1 Si is now 3.18 Å away), and lies 1.4 Å off the site. At a charge of +3, with one unpaired electron and 84% of the atoms' spin on one Cr, it has 3 C at 1.95 Å and 3 Si at 2.26 Å, where C had 4 Si at 1.89 Å (of which 1 Si is now 3.73 Å away), and lies 1.7 Å off the site. At a charge of 0, with two unpaired electrons and 82% of the atoms' spin on one Cr, it has 3 Si at 2.15 Å and 3 C at 2.24 Å, where C had 4 Si at 1.89 Å (of which 1 Si is now 2.81 Å away), and lies 1.2 Å off the site.", "Of that relaxation, 0.09 eV is the correction for the cell's size, mostly for the ions' polarisation beyond it. The motion and its forces are only those within the cell. By the forces that set off that motion, the phonons' mean energy is 68 meV, and so the Huang–Rhys factor is 5.7. That makes the band 0.38 eV wide at half its height in the cold, and 0.41 eV at 300 K. The two states' parabolas cross 0.75 eV up, which is the classical barrier to capture without light. Any error in HSE06's gap passes into these energies. Stiff modes rule the phonons' mean energy, so the Huang–Rhys factor is a lower bound. This isn't the light of a transition within Cr's own d or f shells, which wasn't calculated. In our tests of an earlier version of this method in GaN, emission peaks were 0.15 to 0.9 eV too low, or 4 to 26% of its gap.", "Where Cr has a partly filled d or f shell, its levels are less sure, since r²SCAN misplaces such a shell.", "With the Fermi level at the valence-band top, the formation energy is 12.64 eV at a charge of −2. By these runs that charge is never stable, and in a larger cell the defect may not keep it.", "At a charge of +4, where it isn't stable, the last carriers may be the band's own, which only so small a cell holds near the defect. The size correction reaches 3.6 eV in the first supercell, so the energy at a charge of +4 and +3 is less sure. The level (+3/+2) lies inside r²SCAN's own valence band, and would leave the gap if it moved with that edge to HSE06's.", "The chemical potentials rest on energies at 0 K in r²SCAN, by our DFT code, of the elements, the host and any competing phases, each relaxed within its symmetry and searched for lower magnetic states in small cells. Those phases were picked from lists of known and predicted crystals by earlier calculations and learned potentials' estimates, so one may have been missed. Unmeasured cells that seem to be only the host with a little of the guest weren't counted."], "on HSE06": ["Our DFT code then relaxed the perfect cell and eleven of the defect's structures in HSE06, on the same lattice. The perfect cell's atoms hardly moved. The valence-band top is the perfect cell's highest level, moved by HSE06's step from its k-point to the true top, and the gap of 2.2 eV is HSE06's by our DFT code.", "At each structure's end our DFT code searched for a lower electronic state, with the net spin free. The atoms were held in that search, so it can miss a state that is lower only once they have moved. For the states that count it found none more than 0.03 eV lower.", "At a charge of +2 the defect was also relaxed from the structure and spin that it has in DD-RSH-CAM, which gave no clearly lower state that it holds tightly.", "With r²SCAN, VASP also relaxed the states that are stable or nearly so in a larger supercell, of 144 atoms whose images lie 12.7 Å apart, and corrected them likewise. That changed their energies by −0.06 eV at +4, −0.14 eV at +3, −0.02 eV at +2, −0.04 eV at +1 and +0.03 eV at 0. HSE06 wasn't run in that cell, and its energies at those charges are given the same changes. A still larger cell might move a level by up to as much again, either way. Any other charge takes the change of the nearest one that was repeated.", "As the Fermi level rises through the gap, the defect's charge goes from +3 to +2, then +1, then 0. (+3/+2) lies 0.26 eV above the valence-band top and 1.96 eV below the conduction-band bottom. (+2/+1) lies 0.63 eV above the valence-band top and 1.60 eV below the conduction-band bottom. (+1/0) lies 2.18 eV above the valence-band top and 0.04 eV below the conduction-band bottom. No negative state was found to be stable in the gap.", "Counting from the valence-band top, the study from r²SCAN's energies, in the same gap, has (+3/+2) at 0.31 eV; (+2/+1) at 0.76 eV; (+1/0) at 2.14 eV.", "At a charge of +2, with two unpaired electrons and 80% of the atoms' spin on one Cr, it has 3 C at 2.02 to 2.06 Å and 3 Si at 2.23 Å, where C had 4 Si at 1.89 Å (of which 1 Si is now 3.42 Å away), and lies 1.5 Å off the site. At a charge of +3, with five unpaired electrons and 68% of the atoms' spin on one Cr, it has 3 C at 2.12 Å and 4 Si at 2.30 to 2.57 Å, where C had 4 Si at 1.89 Å (of which 1 Si is now 3.31 Å away), and lies 1.4 Å off the site. At a charge of +1, with three unpaired electrons and 77% of the atoms' spin on one Cr, it has 3 C at 2.13 Å and 6 Si at 2.19 to 2.58 Å, where C had 4 Si at 1.89 Å (of which 1 Si is now 3.13 Å away), and lies 1.4 Å off the site. At a charge of 0, with two unpaired electrons and 81% of the atoms' spin on one Cr, it has 3 Si at 2.17 Å and 3 C at 2.24 Å, where C had 4 Si at 1.89 Å (of which 1 Si is now 2.76 Å away), and lies 1.2 Å off the site.", "The defect's own relaxation in HSE06 gained 0.03 eV at +4, 0.04 eV at +3, 0.03 eV at +2, 0.02 eV at +1, 0.02 eV at 0, 0.03 eV at −1 and 0.04 eV at −2.", "At a charge of +2 the defect can capture an electron from the conduction-band bottom, which frees 1.60 eV. Of that relaxation, 0.09 eV is the correction for the cell's size, mostly for the ions' polarisation beyond it. The motion and its forces are only those within the cell. By the forces that set off that motion, the phonons' mean energy is 76 meV, and so the Huang–Rhys factor is 4.4. That makes the band 0.38 eV wide at half its height in the cold, and 0.40 eV at 300 K. The two states' parabolas cross 1.2 eV up, which is the classical barrier to capture without light. Any error in HSE06's gap passes into these energies. Stiff modes rule the phonons' mean energy, so the Huang–Rhys factor is a lower bound. This isn't the light of a transition within Cr's own d or f shells, which wasn't calculated. This hybrid's light, as it's calculated here, wasn't checked against measurement.", "Where Cr has a partly filled d or f shell, its levels are less sure, since its starting structures and spins come from semilocal functionals, and a hybrid too can misplace such a shell. That near the valence-band top, and at so high a charge, (+3/+2) may not lie in the gap at all, given the error of the correction for the cell's size."], "on DD-RSH-CAM": ["Our DFT code then relaxed the perfect cell and eleven of the defect's structures in DD-RSH-CAM, on the same lattice. The perfect cell's atoms hardly moved. The valence-band top is the perfect cell's highest level, moved by DD-RSH-CAM's step from its k-point to the true top, and the gap of 2.4 eV is DD-RSH-CAM's by our DFT code. DD-RSH-CAM's share of exact exchange falls from 100% at short range to 15% at long range, which is the inverse of the crystal's electronic permittivity, and is half way between at 0.3 Å.", "At each structure's end our DFT code searched for a lower electronic state, with the net spin free. The atoms were held in that search, so it can miss a state that is lower only once they have moved. At a charge of +4 the state that counts is that search's, with four unpaired electrons, and lies 0.79 eV below the state with no net spin from which the search began, which is part of its gain on relaxing. At a charge of +3 the state that counts is that search's, with five unpaired electrons, and lies 0.90 eV below the state with one unpaired electron from which the search began, which is part of its gain on relaxing. At a charge of +2 the state that counts is that search's, with four unpaired electrons, and lies 0.28 eV below the state with two unpaired electrons from which the search began, which is part of its gain on relaxing. At a charge of −2 it found a state 0.22 eV lower, with a net moment of 0.0 μB, which isn't counted, since a carrier is in a band or a wide orbital there, which gains too much by exchange with itself in so small a cell.", "At a charge of +2 the defect was also relaxed from the structure and spin that it has in HSE06, which gave no clearly lower state that it holds tightly.", "With r²SCAN, VASP also relaxed the states that are stable or nearly so in a larger supercell, of 144 atoms whose images lie 12.7 Å apart, and corrected them likewise. That changed their energies by −0.06 eV at +4, −0.14 eV at +3, −0.02 eV at +2, −0.04 eV at +1 and +0.03 eV at 0. DD-RSH-CAM wasn't run in that cell, and its energies at those charges are given the same changes. A still larger cell might move a level by up to as much again, either way. Any other charge takes the change of the nearest one that was repeated.", "It isn't known whether the defect can turn negative.", "Counting from the valence-band top, the study from r²SCAN's energies, in HSE06's gap of 2.2 eV, has (+3/+2) at 0.31 eV; (+2/+1) at 0.76 eV; (+1/0) at 2.14 eV.", "At a charge of +2, with four unpaired electrons and 77% of the atoms' spin on one Cr, it has 3 C at 2.10 to 2.15 Å and 4 Si at 2.22 to 2.57 Å, where C had 4 Si at 1.89 Å (of which 1 Si is now 3.24 Å away), and lies 1.4 Å off the site. At a charge of +3, with five unpaired electrons and 71% of the atoms' spin on one Cr, it has 3 C at 2.14 Å and 4 Si at 2.29 to 2.61 Å, where C had 4 Si at 1.89 Å (of which 1 Si is now 3.25 Å away), and lies 1.3 Å off the site. At a charge of +1, with three unpaired electrons and 81% of the atoms' spin on one Cr, it has 3 C at 2.13 Å and 6 Si at 2.21 to 2.58 Å, where C had 4 Si at 1.89 Å (of which 1 Si is now 3.12 Å away), and lies 1.4 Å off the site.", "The defect's own relaxation in DD-RSH-CAM gained 0.82 eV at +4, 1.15 eV at +3, 0.34 eV at +2, 0.05 eV at +1, 0.09 eV at 0, 0.14 eV at −1 and 0.07 eV at −2.", "The atoms then move, by 1.0 amu^½ Å in mass-weighted distance, and give 0.38 eV to phonons, so the emission peaks at 1.10 eV. Of that relaxation, 0.10 eV is the correction for the cell's size, mostly for the ions' polarisation beyond it. The motion and its forces are only those within the cell. By the forces that set off that motion, the phonons' mean energy is 71 meV, and so the Huang–Rhys factor is 5.3. That makes the band 0.39 eV wide at half its height in the cold, and 0.41 eV at 300 K. The two states' parabolas cross 0.79 eV up, which is the classical barrier to capture without light. Any error in DD-RSH-CAM's gap passes into these energies. Stiff modes rule the phonons' mean energy, so the Huang–Rhys factor is a lower bound. This isn't the light of a transition within Cr's own d or f shells, which wasn't calculated. This hybrid's light, as it's calculated here, wasn't checked against measurement.", "Where Cr has a partly filled d or f shell, its levels are less sure, since its starting structures and spins come from semilocal functionals, and a hybrid too can misplace such a shell.", "These further numbers aren't settled. By DD-RSH-CAM's own states, at +4, +3, +2, +1, 0, −1 and −2, (+1/0) lies 0.01 eV inside the conduction band. The energy of so spread an electron depends on the cell. At its one k-point, the perfect crystal's lowest empty level lies 0.74 eV above the conduction-band bottom, and the electron gains up to 0.31 eV by exchange with itself."]}, "run_times": ["HSE06 single point, with a search for lower states, in our DFT code (72 atoms): 85 s on 8 vCPUs (AMD EPYC).", "HSE06 relaxation, with a search for lower states, in our DFT code (72 atoms): 34 s on 8 vCPUs (AMD EPYC).", "HSE06 band edges of the host in our DFT code (2 atoms): 5 s on 16 vCPUs (AMD EPYC).", "HSE06 relaxation, with a search for lower states, in our DFT code, 11 runs (72 atoms): 14 to 29 s each on one H200.", "DD-RSH-CAM single point, with a search for lower states, in our DFT code (72 atoms): 107 s on 8 vCPUs (AMD EPYC).", "DD-RSH-CAM relaxation, with a search for lower states, in our DFT code (72 atoms): 48 s on 8 vCPUs (AMD EPYC).", "DD-RSH-CAM band edges of the host in our DFT code (2 atoms): 7 s on 16 vCPUs (AMD EPYC).", "DD-RSH-CAM relaxation, with a search for lower states, in our DFT code, 11 runs (72 atoms): 23 to 67 s each on one H200.", "HSE06 single point, with a search for lower states, in our DFT code (72 atoms): 13 s on one H200.", "DD-RSH-CAM single point, with a search for lower states, in our DFT code (72 atoms): 31 s on one H200.", "HSE06 single point of a reference in our DFT code, 2 runs (2 to 4 atoms): 16 to 29 s each on 8 vCPUs (AMD EPYC).", "r²SCAN single point, with a search for lower states, in our DFT code, 5 runs (72 atoms): 32 to 96 s each on 8 vCPUs (AMD EPYC).", "r²SCAN single point of a reference in our DFT code, 2 runs (2 to 4 atoms): 4 to 8 s each on 8 vCPUs (AMD EPYC)."]}